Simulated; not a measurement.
{"formula": "Ba2Cu2SbO6", "space_group": "C2/m", "property": "Bader charges", "method": {"name": "r²SCAN+U (U = 3 eV on Cu), with Bader's analysis of the density", "program": "our DFT code", "known_error": "In our tests on over 100 crystals, our DFT code's and VASP's mean charges of an element differed by 0.01 e in the median, and by about 0.3 e at most, in perchlorates, where our DFT code's match a calculation with all the electrons."}, "notes": ["A Bader charge is not an oxidation state: in a salt it's usually smaller, and in an alloy it also counts how the atoms share the space.", "Our own script averages the atoms' charges, and gives any maximum of the density on a bond between two like atoms of a non-metal or metalloid to those atoms.", "Electrons between the atoms, as in an electride, count as an atom's unless the density has a maximum there.", "The values leave out spin–orbit coupling.", "The remaining notes are on the crystal's structure and ground state.", "r²SCAN+U can choose the wrong magnetic order, or give one to a crystal that really has none.", "With a U, an order of the d orbitals can distort a crystal far more than it really does."], "caution": "The crystal's structure or ground state is in some doubt; see the notes after the results.", "structure": {"cell": {"a": 10.343, "b": 5.808, "c": 6.253, "beta": 120.5}, "sites": [["Ba", "4i", 0.222, 0, 0.6885], ["Cu", "4i", 0.4305, 0, 0.2552], ["Sb", "2a", 0, 0, 0], ["O", "4i", 0.2199, 0, 0.1296], ["O", "8j", 0.0393, 0.2325, 0.2637]], "relaxed_in": "r²SCAN+U (U = 3 eV on Cu)", "starting_structure": "a calculated one from the Alexandria database"}, "values": {"mean_charges_e": {"Ba": 1.58, "Cu": 0.82, "Sb": 3.01, "O": -1.3}, "mean_basin_volumes_Å3": {"Ba": 23.0, "Cu": 12.3, "Sb": 9.1, "O": 13.7}}, "ground_state": {"method": "r²SCAN+U", "program": "our DFT code", "energy_above_hull_meV_per_atom": 69, "magnetic_order": "ferromagnetic", "kind_of_order_is_decided_in_this_method": false}, "notes_on_the_results": {"notes": ["The remaining notes are on the crystal's structure and ground state.", "The crystal's relaxation moved far from the starting structure.", "The crystal's relaxation began in space group R-3m with 11 atoms in the primitive cell, and didn't keep that symmetry.", "The magnetic order is undecided, since the lowest states are too close to rank with confidence.", "The ground state's Fermi level lies about 0.3 eV above a gap of about 0.4 eV, with 1 electron between them for every 11 atoms, and about 0.4 eV below a gap of about 0.8 eV, with 1 hole between them for every 11 atoms.", "The crystal comes out as a metal with its U, which suits insulators: a U favours moments, and an order of charges or orbitals that would open a gap can be missed."]}, "run_times": {"this_property": ["Our DFT code, r²SCAN+U single point with Bader charges (11 atoms, 560 k-points, spin-polarised): 48 s on 16 vCPUs (AMD EPYC)."]}}